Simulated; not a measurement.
{"formula": "LuCo3B2", "space_group": "P6/mmm", "property": "the elastic constants, and the bulk, shear and Young's moduli, in HSE06", "method": {"name": "small strains in HSE06, starting from the crystal as relaxed in HSE06", "program": "dft", "run_in": "HSE06", "in_general": "The crystal is relaxed in HSE06, with D3 dispersion if its ground state is in HSE06+D3 or has layers, chains or molecules, and strained slightly along each independent direction, in its magnetic order. Each cell's atoms are relaxed on a coarse k-mesh, and r²SCAN's change of stress on a fine one corrects for that, except in magnetic, correlated or nearly gapless insulators. The moduli are Hill's means at 0 K. The DFT code relaxes the crystal and each strained cell's atoms, and gives the stresses. Our own scripts combine them and fit the constants.", "caveats": ["Those differ slightly, which adds to the error of any difference between the runs, and can by itself fail a check."]}, "caution": "Some of these results are doubtful; see the notes after them.", "values": {"bulk_modulus_in_HSE06_in_GPa": null, "shear_modulus_in_HSE06_in_GPa": null, "Young's_modulus_in_HSE06_in_GPa": null}, "structure": {"cell": {"a": 5.037, "c": 2.977}, "sites": [["Lu", "1a", 0, 0, 0], ["Co", "3g", 0.5, 0, 0.5], ["B", "2c", "1/3", "2/3", 0]], "relaxed_in": "HSE06", "starting_structure": "a measured one from the Crystallography Open Database"}, "notes_on_the_results": {"notes": ["There are no reliable elastic constants in HSE06. A strained cell lies 8.3 meV per atom higher than it would if its stress were linear in the strain, so the stresses give no reliable elastic constants. That can happen where a strain lets an open shell's orbitals or spins settle into another state, or where the crystal is near an instability.", "A linear fit to the stresses all the same gives, in GPa, C₁₁ = 354, C₁₂ = 40.0, C₁₃ = 88.9, C₃₃ = 327, C₄₄ = 145 (atoms relaxed under strains of about 2%, x along a and y in the plane of a and b, averaged over magnetic domains). Hill's mean of those gives a bulk modulus of 163 GPa and a shear modulus of 143 GPa. These numbers may be far off, and don't count as results."], "on_the_method": {"caveats": ["Its ground state is ferrimagnetic by opposed spins, unequal in size or number, on sites that are all alike in the starting structure."]}}, "run_times": {"this_calculation": ["r²SCAN relaxation in a fixed cell for the elastic constants, 14 runs (6 atoms, 4,508 k-points, spin-polarised): from 3.2 min (3 steps) to 17 min (4 steps) on 16 vCPUs, summing to 85 min.", "HSE06 relaxation in a fixed cell for the elastic constants, 8 runs (6 atoms, 225 k-points, spin-polarised): from 4.0 min to 18 min (both of those: 4 steps) on 16 vCPUs, summing to 72 min.", "r²SCAN single point for the elastic constants, 26 runs (6 atoms, spin-polarised): from 10 s (225 k-points) to 22 s (300 k-points) on 4 vCPUs (AMD EPYC), summing to 6.8 min.", "r²SCAN single point for the elastic constants, 14 runs (6 atoms, 4,508 k-points, spin-polarised): 62 s to 5.0 min each on 16 vCPUs, summing to 30 min.", "HSE06 single point for the elastic constants, 7 runs (6 atoms, 300 k-points, spin-polarised): 3.1 to 19 min each on 16 vCPUs, summing to 81 min.", "Together these used 72 vCPU-hours."]}}